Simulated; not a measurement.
{"formula": "Rb2PbS2", "space_group": "P2_1/c", "property": "electric field gradients and quadrupole couplings", "method": {"name": "r²SCAN+rVV10", "program": "dft", "known_error": "In our tests on 74 crystals, 83 quadrupole couplings of various elements lay typically 10% from the measured ones, and within 25% four times in five, though small ones can be far off."}, "notes": ["The gradients are for atoms at rest. Vzz is the tensor's principal value of largest size. A coupling is the size of eQVzz/h, for the isotope's tabulated quadrupole moment Q (Stone, IAEA, INDC(NDS)-0833, 2021). A site's number counts its element's sites in the structure's order.", "Spin–orbit coupling is left out, which can move the gradients at and beside Pb. In our tests it moved some heavy elements' by next to nothing, and Bi's in Bi₂Se₃ by over half.", "We haven't compared a gradient at Pb with measurement, so the known error doesn't cover it.", "The remaining notes are on the crystal's structure and ground state.", "Without spin–orbit coupling, the gap in r²SCAN+rVV10 of a compound of Pb, Bi or Po can be far wider than the real one, as it is in PbTe and Bi₂Te₃.", "With spin–orbit coupling a gap in r²SCAN+rVV10 is usually too narrow, so it needn't be nearer the real one than the gap without."], "structure": {"cell": {"a": 10.65, "b": 8.289, "c": 8.124, "beta": 105.72}, "sites": [["Rb", "4e", 0.0343, 0.2335, 0.0164], ["Rb", "4e", 0.3157, 0.6482, -0.0036], ["Pb", "4e", 0.357, 0.146, 0.9294], ["S", "4e", 0.1488, 0.5346, 0.2799], ["S", "4e", 0.46, 0.5327, 0.7063]], "relaxed_in": "r²SCAN+rVV10", "starting_structure": "a calculated one from the Open Quantum Materials Database"}, "values": {"sites": {"Rb1": {"Vzz_1e21_V_per_m2": -3.94, "asymmetry": 0.64, "Vzz_axis": "at 81° to its shortest bond (to S)", "isotope": "87Rb", "quadrupole_coupling_size_MHz": 12.7, "highest_NQR_line_MHz": 6.77}, "Rb2": {"Vzz_1e21_V_per_m2": 4.31, "asymmetry": 0.7, "Vzz_axis": "at 66° to its shortest bond (to S)", "isotope": "87Rb", "quadrupole_coupling_size_MHz": 13.9, "highest_NQR_line_MHz": 7.5}, "Pb": {"Vzz_1e21_V_per_m2": -22.4, "asymmetry": 0.7}, "S1": {"Vzz_1e21_V_per_m2": 7.58, "asymmetry": 0.14, "isotope": "33S", "quadrupole_coupling_size_MHz": 12.7, "highest_NQR_line_MHz": 6.38}, "S2": {"Vzz_1e21_V_per_m2": -9.34, "asymmetry": 0.39, "isotope": "33S", "quadrupole_coupling_size_MHz": 15.7, "highest_NQR_line_MHz": 8.03}}}, "ground_state": {"method": "r²SCAN+rVV10", "program": "dft", "energy_above_hull_meV_per_atom": 10, "magnetic_order": "none"}, "run_times": {"this_property": ["r²SCAN+rVV10 single point with electric field gradients (20 atoms, 60 k-points): 21 s on 16 vCPUs (Intel Xeon)."]}}